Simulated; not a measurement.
{"formula": "BaZrGe3O9", "space_group": "P-6c2", "property": "orbital make-up of the electronic states", "method": {"name": "r²SCAN, with Löwdin's projections of the states", "program": "our DFT code", "known_error": "In our tests on 61 crystals, our DFT code and VASP agreed within 0.05 eV on a centre and 1 point on a share nine times in ten, but another choice of orbitals often changes a share by 10 to 60% of itself, and typically moves a centre by 0.1 eV, or by 0.3 for an early metal's d and 0.7 for a metal's p."}, "notes": ["Our DFT code projects the states on free atoms' orbitals, made orthogonal by Löwdin's method, and our own script averages over energy, so counts and shares are approximate.", "A shell's centre is the mean energy of the middle 80% of its filled states, over all its element's atoms, and its marks are the means around their 10% and 90% points. Its count includes its share of the bonds, so a formally empty shell has one too.", "What a shell has below the lowest energy that is counted, as in the 2s bands of N, O and F, is left out, so its count can be short.", "Energies are from the valence-band top, and states are counted down to −12 eV, or −17 for Ba 5p and Ge 4s. A shell may have gaps between its marks, so its centre is a mean and needn't be a level. Weight in a distant band can pull a mark far out, and the centre too.", "The shares of the highest filled and the lowest empty state are means over any states that are degenerate with them. Those within 0.3 eV can differ, since a flatter band nearby can outweigh that state.", "The empty d shell of Ba is projected on for the shares, and not for the counts.", "The d shell of Ba is wide enough to take in part of the neighbours' states, so its weight in the filled states can be too high.", "These states are calculated without spin–orbit coupling, which would split Ba 5p.", "The remaining notes are on the crystal's structure and ground state.", "The gap in r²SCAN is typically 20 to 30% too narrow, by our tests."], "caution": "Some of these results are doubtful; see the notes after them.", "values": {"filled_shells": {"Ba 5p": {"electrons_per_atom": 6.0, "centre_eV": -10.27, "lower_mark_eV": -10.4, "upper_mark_eV": -9.9}, "Zr 4d": {"electrons_per_atom": 1.7, "centre_eV": -2.74, "lower_mark_eV": -5.0, "upper_mark_eV": -1.1}, "Ge 4s": {"electrons_per_atom": 0.5, "centre_eV": -6.96, "lower_mark_eV": -7.9, "upper_mark_eV": -4.8}, "Ge 4p": {"electrons_per_atom": 1.0, "centre_eV": -3.75, "lower_mark_eV": -5.6, "upper_mark_eV": -1.8}, "O 2p": {"electrons_per_atom": 5.0, "centre_eV": -1.94, "lower_mark_eV": -5.1, "upper_mark_eV": -0.4}}, "shares_within_0.3_eV_of_the_valence_band_top_percent": {"O 2p": 97, "Ba 5d": 1, "the rest": 1}, "shares_within_0.3_eV_of_the_conduction_band_bottom_percent": {"Ge 4s": 23, "O 2p": 12, "Zr 4d": 4, "Ba 5d": 2, "Ge 4p": 2, "the rest": 59}, "shares_of_the_highest_filled_state_percent": {"O 2p": 99, "the rest": 1}, "shares_of_the_lowest_empty_state_percent": {"Ge 4s": 22, "O 2p": 9, "Zr 4d": 3, "Ba 5d": 2, "Ge 4p": 1, "the rest": 64}}, "structure": {"cell": {"a": 6.947, "c": 10.492}, "sites": [["Ba", "2a", 0, 0, 0], ["Zr", "2c", "1/3", "2/3", 0], ["Ge", "6k", 0.4386, 0.0428, 0.25], ["O", "6k", 0.4021, 0.2772, 0.25], ["O", "12l", 0.0979, 0.4059, 0.1118]], "relaxed_in": "r²SCAN", "starting_structure": "a calculated one from the Open Quantum Materials Database"}, "ground_state": {"method": "r²SCAN", "program": "our DFT code", "energy_above_hull_meV_per_atom": 12, "magnetic_order": "none"}, "notes_on_the_results": {"notes": ["The highest energy at which Ba 5p holds most of the states is −10.15 eV, and the next band begins 2.50 eV above that.", "The rest of the states lies in shells that aren't named, such as most elements' outer s, or in no orbital, as between the atoms. At the conduction-band bottom it is so large that the named shells are a poor description. Most metals' empty p shells aren't projected on, so their neighbours' counts and shares take in part of that weight."]}, "run_times": {"this_property": ["Our DFT code, r²SCAN single point with density of states, 2 runs (28 atoms, 48 k-points, 486-point k-mesh for the density of states): 56 to 59 s each on 16 vCPUs (AMD EPYC).", "Of these, the runs added for the analysis of the shells (methods run: r²SCAN) used 16 vCPU-minutes.", "Of these, the runs added for the analysis of the band edges (methods run: r²SCAN) used 15 vCPU-minutes.", "A calculation may also rest on runs that weren't added for it."]}}